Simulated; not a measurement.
{"formula": "Y4Mg5In", "space_group": "C2/m", "property": "Bader charges", "method": {"name": "r²SCAN, with Bader's analysis of the density", "program": "our DFT code", "known_error": "In our tests on over 100 crystals, our DFT code's and VASP's mean charges of an element differed by 0.01 e in the median, and by about 0.3 e at most, in perchlorates, where our DFT code's match a calculation with all the electrons."}, "notes": ["Sites are numbered by element in the order of the structure's list, and are given only where an element's atoms differ by 0.05 e or more.", "A Bader charge is not an oxidation state: in a salt it's usually smaller, and in an alloy it also counts how the atoms share the space.", "Our own script averages the atoms' charges, and gives any maximum of the density on a bond between two like atoms of a non-metal or metalloid to those atoms.", "Electrons between the atoms, as in an electride, count as an atom's unless the density has a maximum there."], "caution": "The crystal's structure or ground state is in some doubt; see the notes after the results.", "structure": {"cell": {"a": 15.732, "b": 5.277, "c": 6.571, "beta": 105.23}, "sites": [["Y", "4i", 0.1936, 0, 0.8055], ["Y", "4i", 0.4023, 0, 0.6081], ["Mg", "2a", 0, 0, 0], ["Mg", "4i", 0.2003, 0, 0.3015], ["Mg", "4i", 0.4009, 0, 0.0867], ["In", "2c", 0, 0, 0.5]], "relaxed_in": "r²SCAN", "starting_structure": "a calculated one from the Alexandria database"}, "values": {"mean_charges_e": {"Y": 1.11, "Mg": -0.42, "In": -2.36}, "charges_of_unlike_sites_e": {"Mg1": 0.9, "Mg2": -0.65, "Mg3": -0.85}, "mean_basin_volumes_Å3": {"Y": 22.1, "Mg": 25.9, "In": 45.0}}, "ground_state": {"method": "r²SCAN", "program": "our DFT code", "energy_above_hull_meV_per_atom": 23, "magnetic_order": "ferromagnetic", "kind_of_order_is_decided_in_this_method": false}, "notes_on_the_results": {"notes": ["The remaining notes are on the crystal's structure and ground state.", "The magnetic order is undecided, since the lowest states are too close to rank with confidence. DFT often gives a metal weak moments that the real one lacks, so this one's may not be real."]}, "run_times": {"this_property": ["Our DFT code, r²SCAN single point with Bader charges (10 atoms, 384 k-points, spin-polarised): 49 s on 16 vCPUs (AMD EPYC)."]}}